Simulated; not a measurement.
{"formula": "YAuIn", "space_group": "P-62m", "property": "plasma frequency and Fermi velocity", "method": {"name": "r²SCAN", "program": "The DFT code and BoltzTraP2 26.3.1", "known_error": "In our tests on 28 metals, its plasma frequencies missed the measured ones by 13% in the median and were mostly too high, most of all in the magnets Fe and FeSn, at 1.7 and 2.6 times the measured."}, "notes": ["BoltzTraP2 interpolated the bands from 228 irreducible k-points. The sums over the Fermi surface are at 300 K, without spin–orbit coupling. The plasma frequency is Drude's, unscreened. All electrons are taken to have one mean free path λ, which isn't calculated. Correlations that make electrons heavier are left out."], "caution": "The crystal's structure or ground state is in some doubt; see the notes after the results.", "values": {"plasma_frequency_eV": 3.37, "rms_fermi_velocity_1e5_m_per_s": 5.59, "resistivity_times_mean_free_path_1e-16_ohm_m2": 25.5, "lowest_plasma_frequency_eV": 1.73, "highest_plasma_frequency_eV": 5.29, "resistivity_times_mean_free_path_along_best_axis_1e-16_ohm_m2": 10.9, "resistivity_times_mean_free_path_along_worst_axis_1e-16_ohm_m2": 76.5}, "structure": {"cell": {"a": 7.756, "c": 3.935}, "sites": [["Y", "3f", 0.4034, 0, 0], ["Au", "1a", 0, 0, 0], ["Au", "2d", "1/3", "2/3", 0.5], ["In", "3g", 0.7378, 0, 0.5]], "relaxed_in": "r²SCAN", "starting_structure": "a measured one from the Crystallography Open Database"}, "ground_state": {"method": "r²SCAN", "program": "dft", "energy_above_hull_meV_per_atom": 0, "magnetic_order": "none"}, "notes_on_the_results": {"notes": ["The plasma frequency is 1.73 eV in the ab plane and 5.29 along c, with a root mean square of 3.37.", "The resistivity times λ is 76.5 × 10⁻¹⁶ Ω m² in the ab plane and 10.9 along c, with a harmonic mean of 25.5.", "The remaining notes are on the crystal's structure and ground state.", "Learned potentials relaxed some other structures of this formula and put them higher, and DFT didn't calculate them, so one may still be lower."]}, "run_times": {"this_property": ["r²SCAN single point with band energies (9 atoms, 250 k-points, bands at 49 k-points): 47 s on 4 vCPUs (AMD EPYC).", "r²SCAN single point with band energies, 4 runs (9 atoms, 250 k-points): from 21 s (bands at 108 k-points) to 45 s (bands at 320 k-points) on 16 vCPUs, summing to 2.4 min.", "BoltzTraP2, band interpolation and Boltzmann transport, 3 runs (9 atoms, 5 bands): from 5 s (108 irreducible k-points) to 7 s (228 irreducible k-points) on 4 vCPUs (Intel Xeon), summing to 19 s.", "Together these used 43 vCPU-minutes."]}}